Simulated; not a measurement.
{"series": "Ions by the loss of H from Mo(iPrCp)ₙH2, in the gas", "what_changes": "the number of iPrCp ligands, n", "about": "These values are gathered from the members' own records, and the series may have further members that aren't given here. A pair of members is compared in the methods that have both. The methods disagree on it if two put it in opposite orders, each by more than any stated margin, and it's otherwise too close to tell if one is within that margin. Signs are counted likewise. A percentage is null where the mean size is within the margin. Agreement between methods doesn't show that they're right.", "quantities": [{"quantity": "the threshold at 0 K of dissociative attachment, with the electron on what is lost, in eV", "methods_and_checks": ["A threshold is the least energy that an electron has to bring for the parts at rest, with no barrier or resonance calculated, and a negative one means that the step gives out energy. Single points in PySCF, in a triple-zeta basis with diffuse functions (quadruple zeta for CCSD(T)), on ωB97X-D3(BJ) structures, with a shared spin–orbit shift and, unless the value is vertical, zero-point energy. A member may never have been made. Each ion has the lowest form that any start reached. Other isomers weren't searched for, and may lie lower. Thresholds of attachment aren't checked against measurements."], "members": [{"member": "e⁻ + MoH2 → MoH + H⁻", "ωB97M-V": 1.68, "PBE0-D3(BJ)": 1.72, "r²SCAN-D4": 1.69, "B2GP-PLYP-D3(BJ)": 1.84, "CCSD(T)": 1.66}, {"member": "e⁻ + Mo(iPrCp)H2 → Mo(iPrCp)H + H⁻", "note": "The quintet of Mo(iPrCp)H lies too close to its triplet to be sure of its spin.", "ωB97M-V": 2.07, "PBE0-D3(BJ)": 2.15, "r²SCAN-D4": 2.15, "B2GP-PLYP-D3(BJ)": 2.14}, {"member": "e⁻ + Mo(iPrCp)2H2 → Mo(iPrCp)2H + H⁻", "ωB97M-V": 2.01, "PBE0-D3(BJ)": 2.12, "r²SCAN-D4": 2.11, "B2GP-PLYP-D3(BJ)": 2.39}], "agreement": {"margin": 0.05, "all methods": {"on_each_member's_sign": {"agree": 3, "disagree": 0}, "on_each_pair's_order": {"agree": 2, "disagree": 1}}, "PBE0-D3(BJ) against ωB97M-V": {"on_each_member's_sign": {"agree": 3, "disagree": 0}, "on_each_pair's_order": {"agree": 2, "disagree": 0, "too_close_to_tell": 1}, "mean_difference": 0.0767, "mean_absolute_difference_as_percent_of_the_mean_size": 4.0, "mean_absolute_difference_in_changes_between_members_as_percent_of_their_mean_size": 17.9}, "r²SCAN-D4 against ωB97M-V": {"on_each_member's_sign": {"agree": 3, "disagree": 0}, "on_each_pair's_order": {"agree": 2, "disagree": 0, "too_close_to_tell": 1}, "mean_difference": 0.0633, "mean_absolute_difference_as_percent_of_the_mean_size": 3.3, "mean_absolute_difference_in_changes_between_members_as_percent_of_their_mean_size": 23.1}, "B2GP-PLYP-D3(BJ) against ωB97M-V": {"on_each_member's_sign": {"agree": 3, "disagree": 0}, "on_each_pair's_order": {"agree": 2, "disagree": 1}, "mean_difference": 0.203, "mean_absolute_difference_as_percent_of_the_mean_size": 10.6, "mean_absolute_difference_in_changes_between_members_as_percent_of_their_mean_size": 79.5}}}, {"quantity": "the threshold at 0 K of dissociative ionisation, in eV", "methods_and_checks": ["A threshold is the least energy that an electron has to bring for the parts at rest, with no barrier or resonance calculated, and a negative one means that the step gives out energy. Single points in PySCF, in a triple-zeta basis with diffuse functions (quadruple zeta for CCSD(T)), on ωB97X-D3(BJ) structures, with a shared spin–orbit shift and, unless the value is vertical, zero-point energy. A member may never have been made. Each ion has the lowest form that any start reached. Other isomers weren't searched for, and may lie lower. The check that follows covers only the members that are marked as within it. On 16 measured thresholds of dissociative ionisation (of halomethanes, three hydrides and three carbonyls), ωB97M-V is off by a mean of 0.25 eV (2.1%), which passes the limit of 3% that was set beforehand, as do its trends."], "members": [{"member": "e⁻ + MoH2 → MoH⁺ + H + 2 e⁻", "ωB97M-V": 9.92, "PBE0-D3(BJ)": 10.02, "r²SCAN-D4": 10.29, "B2GP-PLYP-D3(BJ)": 9.9, "CCSD(T)": 10.03}, {"member": "e⁻ + Mo(iPrCp)H2 → Mo(iPrCp)H⁺ + H + 2 e⁻", "note": "The doublet of Mo(iPrCp)H⁺ lies too close to its quartet to be sure of its spin.", "ωB97M-V": 8.9, "PBE0-D3(BJ)": 8.74, "r²SCAN-D4": 8.83, "B2GP-PLYP-D3(BJ)": 8.76}, {"member": "e⁻ + Mo(iPrCp)2H2 → Mo(iPrCp)2H⁺ (rearranged) + H + 2 e⁻", "note": "Mo(iPrCp)2H⁺ has 1 new Mo–H contact at a bonding distance (2.02 Å). So this value isn't comparable with an intact ion's. The triplet of Mo(iPrCp)2H⁺ lies too close to its singlet to be sure of its spin.", "ωB97M-V": 8.58, "PBE0-D3(BJ)": 8.47, "r²SCAN-D4": 8.55, "B2GP-PLYP-D3(BJ)": 8.51}], "agreement": {"margin": 0.05, "all methods": {"on_each_member's_sign": {"agree": 3, "disagree": 0}, "on_each_pair's_order": {"agree": 3, "disagree": 0}}, "PBE0-D3(BJ) against ωB97M-V": {"on_each_member's_sign": {"agree": 3, "disagree": 0}, "on_each_pair's_order": {"agree": 3, "disagree": 0}, "mean_difference": -0.0567, "mean_absolute_difference_as_percent_of_the_mean_size": 1.4, "mean_absolute_difference_in_changes_between_members_as_percent_of_their_mean_size": 19.4}, "r²SCAN-D4 against ωB97M-V": {"on_each_member's_sign": {"agree": 3, "disagree": 0}, "on_each_pair's_order": {"agree": 3, "disagree": 0}, "mean_difference": 0.09, "mean_absolute_difference_as_percent_of_the_mean_size": 1.7, "mean_absolute_difference_in_changes_between_members_as_percent_of_their_mean_size": 32.8}, "B2GP-PLYP-D3(BJ) against ωB97M-V": {"on_each_member's_sign": {"agree": 3, "disagree": 0}, "on_each_pair's_order": {"agree": 3, "disagree": 0}, "mean_difference": -0.0767, "mean_absolute_difference_as_percent_of_the_mean_size": 0.8, "mean_absolute_difference_in_changes_between_members_as_percent_of_their_mean_size": 9.0}}}, {"quantity": "the threshold at 0 K of dissociative attachment, with the electron on what remains, in eV", "methods_and_checks": ["A threshold is the least energy that an electron has to bring for the parts at rest, with no barrier or resonance calculated, and a negative one means that the step gives out energy. Single points in PySCF, in a triple-zeta basis with diffuse functions (quadruple zeta for CCSD(T)), on ωB97X-D3(BJ) structures, with a shared spin–orbit shift and, unless the value is vertical, zero-point energy. A member may never have been made. Each ion has the lowest form that any start reached. Other isomers weren't searched for, and may lie lower. Thresholds of attachment aren't checked against measurements."], "members": [{"member": "e⁻ + MoH2 → MoH⁻ + H", "note": "The methods disagree on the spin of MoH⁻: the septet is lower in PBE0-D3(BJ) and r²SCAN-D4, by up to 0.05 eV. The relaxed MoH⁻ is taken as the quintet in every method. In the reference determinant of CCSD(T), MoH⁻ is a mixture of spins (⟨S²⟩ is 6.57, against 6.00 for a pure quintet), which makes CCSD(T) and B2GP-PLYP-D3(BJ) less sure.", "ωB97M-V": 1.91, "PBE0-D3(BJ)": 1.95, "r²SCAN-D4": 2.01, "B2GP-PLYP-D3(BJ)": 1.93, "CCSD(T)": 1.81}, {"member": "e⁻ + Mo(iPrCp)H2 → Mo(iPrCp)H⁻ + H", "note": "The methods disagree on the spin of Mo(iPrCp)H⁻: the doublet is lower in B2GP-PLYP-D3(BJ), by up to 0.04 eV. The relaxed Mo(iPrCp)H⁻ is taken as the sextet in every method. ", "ωB97M-V": 2.01, "PBE0-D3(BJ)": 1.9, "r²SCAN-D4": 1.85, "B2GP-PLYP-D3(BJ)": 1.97}, {"member": "e⁻ + Mo(iPrCp)2H2 → Mo(iPrCp)2H⁻ + H", "ωB97M-V": 2.09, "PBE0-D3(BJ)": 2.03, "r²SCAN-D4": 2.04, "B2GP-PLYP-D3(BJ)": 1.96}], "agreement": {"margin": 0.05, "all methods": {"on_each_member's_sign": {"agree": 3, "disagree": 0}, "on_each_pair's_order": {"agree": 0, "disagree": 1, "too_close_to_tell": 2}}, "PBE0-D3(BJ) against ωB97M-V": {"on_each_member's_sign": {"agree": 3, "disagree": 0}, "on_each_pair's_order": {"agree": 2, "disagree": 0, "too_close_to_tell": 1}, "mean_difference": -0.0433, "mean_absolute_difference_as_percent_of_the_mean_size": 3.5, "mean_absolute_difference_in_changes_between_members_as_percent_of_their_mean_size": 83.3}, "r²SCAN-D4 against ωB97M-V": {"on_each_member's_sign": {"agree": 3, "disagree": 0}, "on_each_pair's_order": {"agree": 1, "disagree": 1, "too_close_to_tell": 1}, "mean_difference": -0.0367, "mean_absolute_difference_as_percent_of_the_mean_size": 5.2, "mean_absolute_difference_in_changes_between_members_as_percent_of_their_mean_size": 144.4}, "B2GP-PLYP-D3(BJ) against ωB97M-V": {"on_each_member's_sign": {"agree": 3, "disagree": 0}, "on_each_pair's_order": {"agree": 0, "disagree": 0, "too_close_to_tell": 3}, "mean_difference": -0.05, "mean_absolute_difference_as_percent_of_the_mean_size": 3.2, "mean_absolute_difference_in_changes_between_members_as_percent_of_their_mean_size": 83.3}}}]}